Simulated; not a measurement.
{"formula": "C20H26CoF8N4O10", "space_group": "P-1", "property": "surface energy and band edges", "of": {"face": "(1 0 0)", "termination": "H, with H (out of OH) at 0.50 Å, C at 0.77 Å, CH at 0.99 Å, half a plane of H at 1.52 Å, N at 1.76 Å, C (out of CH2) at 1.94 Å, N (out of CN) at 2.14 Å, H at 2.29 Å, half a plane of C4H4 at 2.54 Å, C (out of CN) at 2.77 Å, 2 H (out of CH2) at 3.05 Å, half a plane of H at 3.45 Å, H at 3.82 Å, 2 H at 4.36 Å, O (out of OH) at 4.47 Å, 2 O at 4.68 Å and F at 5.27 Å beneath it as cut"}, "method": {"name": "r²SCAN+rVV10 on a slab, with HSE06 for the band edges that are marked so", "program": "dft", "known_error": "Magnets with a gap are untested, and on ten faces of other crystals ionisation energies were on average 0.8 eV too low in r²SCAN and 0.4 eV off in HSE06, and up to 1.7 and 1.1 too low."}, "notes": ["The slab was started in the crystal's magnetic order, and no other was tried at the face.", "Layers, chains or molecules can stay where the learned potential left them, with forces under the limit, so the outer atoms' moves are unsure.", "The moments are sizes, for each element's outermost atoms, however deep those lie. Each is within a sphere whose radius is about 0.4 of its atom's shortest bond, so a change in that bond at the face changes the value by that alone.", "The cut isn't flat, but goes round some atoms.", "The cut breaks no bond between nearest neighbours.", "The slab's atoms weren't shaken in DFT, so any distortion that orders the orbitals at the face may have been missed. In our tests with a U on six faces whose ions have a choice of orbitals, shaking lowered two surface energies, by 12 and 23%.", "The slab is bare and stoichiometric. A learned potential (PET-OMat) chose its cut and starting positions, from which r²SCAN+rVV10 relaxed it, with its middle held. A reconstruction may have been missed.", "The remaining notes are on the crystal's structure and ground state.", "Without a U, the gap in r²SCAN+rVV10 of a compound with moments on an open d shell can be several times too narrow.", "r²SCAN+rVV10 can choose the wrong magnetic order, or give one to a crystal that really has none."], "caution": "Some of these results are doubtful; see the notes after them.", "structure": {"cell": {"a": 8.881, "b": 9.209, "c": 9.534, "alpha": 68.44, "beta": 88.07, "gamma": 66.04}, "sites": [["N", "2i", 0.4098, 0.4463, 0.3224], ["N", "2i", 0.4574, 0.2902, 0.5635], ["H", "2i", 0.1915, 0.6638, 0.3215], ["H", "2i", 0.253, 0.4611, 0.6335], ["H", "2i", 0.267, 1.0259, 0.9658], ["H", "2i", 0.2651, 0.8861, 0.9051], ["H", "2i", 0.311, 0.5775, 0.0938], ["H", "2i", 0.3332, 0.8814, 0.2751], ["H", "2i", 0.3795, 0.7977, 0.5906], ["H", "2i", 0.3804, 0.0194, 0.7004], ["H", "2i", 0.4347, 0.1124, 0.167], ["H", "2i", 0.4239, 0.0605, 0.3633], ["H", "2i", 0.5037, 0.3887, 0.1384], ["H", "2i", 0.4985, 0.418, 0.8601], ["H", "2i", 0.4763, 0.1921, 0.7974], ["Co", "1a", 0, 0, 0], ["C", "2i", 0.0029, 0.9234, 0.5713], ["C", "2i", 0.0135, 0.4954, 0.9209], ["C", "2i", 0.0687, 0.9244, 0.719], ["C", "2i", 0.0786, 0.3092, 0.925], ["C", "2i", 0.2874, 0.5385, 0.3882], ["C", "2i", 0.3174, 0.4395, 0.5402], ["C", "2i", 0.4327, 0.5028, 0.1621], ["C", "2i", 0.4646, 0.8539, 0.2892], ["C", "2i", 0.488, 0.011, 0.2799], ["C", "2i", 0.4887, 0.7032, 0.5698], ["O", "2i", 0.0322, 0.743, 0.0733], ["O", "2i", 0.0401, 0.9938, 0.2177], ["O", "2i", 0.2226, 0.85, 0.7543], ["O", "2i", 0.2313, 0.2325, 0.9283], ["O", "2i", 0.2531, 0.9175, 0.9949], ["F", "2i", 0.1021, 0.7768, 0.5512], ["F", "2i", 0.1344, 0.4009, 0.1718], ["F", "2i", 0.1225, 0.5639, 0.8633], ["F", "2i", 0.1528, 0.0699, 0.4236]], "relaxed_in": "r²SCAN+rVV10", "starting_structure": "a measured one from the Crystallography Open Database", "slab": {"atoms": 207, "thickness_A": 24.1, "surface_cell": {"a": 9.21, "b": 9.53, "gamma": 68.4}}}, "values": {"surface_energy_J_per_m2": null, "ionisation_energy_eV": 3.48, "electron_affinity_eV": 1.59, "ionisation_energy_hse06_eV": 4.97, "electron_affinity_hse06_eV": 0.19, "gap_at_face_eV": 1.89, "tensile_surface_stress_averaged_over_directions_N_per_m": 0.0, "outer_atoms_move_out_from_slab_middle_A": {"H": -3.57}, "moment_within_spheres_of_topmost_atoms_μB": {"Co": 2.6}, "their_moment_within_spheres_in_the_crystal_μB": {"Co": 2.6}}, "ground_state": {"method": "r²SCAN+rVV10", "program": "dft", "energy_above_hull_meV_per_atom": 250, "magnetic_order": "ferromagnetic", "kind_of_order_is_decided_in_this_method": false}, "notes_on_the_results": {"notes": ["Relaxed in a learned potential, the crystal would itself distort in this face's cell. That may have lowered the surface energy by up to 0.03 J/m², so it isn't given as a value. The slab's free planes may have distorted too, so its other values are less sure.", "Relaxing moves H atoms by up to 4.2 Å, so the values are of a face that has rearranged, and may no longer end as it was cut.", "The remaining notes are on the crystal's structure and ground state.", "The magnetic order is undecided, since the lowest states are too close to rank with confidence. The spins lie 8.9 Å or more apart and hardly couple, so they would be paramagnetic at all but the lowest temperatures."]}, "run_times": {"this_property": ["The learned potential PET-OMat, first guess at the structure, which DFT may not use (69 atoms): 40 s on 4 vCPUs (AMD EPYC).", "The learned potential PET-OMat, screening and relaxations of candidate slabs, 6 runs: from 8 s (at most 96 atoms) to 21 min (at most 200 atoms, 8 faces) on 16 vCPUs (AMD EPYC), summing to 35 min.", "r²SCAN+rVV10 single point, 14 runs (spin-polarised): from 26 s (69 atoms, 3×3×3 k-mesh) to 7.8 min (207 atoms, 9 k-points, cell with vacuum) on 16 vCPUs, summing to 41 min.", "r²SCAN+rVV10 relaxation in a fixed cell, 6 runs (4 k-points, spin-polarised, cell with vacuum): from 1.8 min (138 atoms, 10 steps) to 10 min (138 atoms, 24 steps) on 16 vCPUs, summing to 38 min.", "r²SCAN+rVV10 single point with band energies, 4 runs (spin-polarised): from 35 s (69 atoms, 12 k-points, bands at 1 k-point) to 5.1 min (207 atoms, 9 k-points, bands at 14 k-points, cell with vacuum) on 16 vCPUs, summing to 14 min.", "HSE06 single point with band energies (69 atoms, 12 k-points, bands at 1 k-point, spin-polarised): 2.9 min on 32 vCPUs (Intel Xeon).", "HSE06 single point, 3 runs (138 atoms, 4 k-points, spin-polarised, cell with vacuum): 4.4 to 6.2 min each on 16 vCPUs (AMD EPYC), summing to 16 min.", "Together these used 40 vCPU-hours.", "These runs were for 3 cuts of its faces together."]}}